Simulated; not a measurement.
{"material": "amorphous Si₇₀Ca₂₄B₆ oxynitride with 68% N", "nominal_atomic_percent": {"B": 2.62, "Ca": 10.48, "N": 38.32, "O": 18.03, "Si": 30.55}, "how_its_cells_were_made": "The learned potential PET-MAD-S 1.6 cooled 6 melts of about 101 atoms (starting temperature 3900 to 4400 K) at 110 to 120 K/ps, with its pressure corrected to DFT's, to 45% of their starting temperature, and then to 300 K in a few ps. VASP, in r²SCAN+rVV10 without spin, then relaxed each glass's atoms and volume at 0 K. Springs kept the hot anions from pairing. So fast a quench leaves more disorder than a real glass has, and the composition may really crystallise or unmix.", "cell": "Number 1 of 6. One cell's values scatter about the glass's.", "atoms_in_the_cell": {"B": 3, "Ca": 10, "N": 39, "O": 18, "Si": 31}, "structure": {"method": "A learned potential's quench, last relaxed in r²SCAN+rVV10 by our DFT code.", "cubic_cell_side_angstrom": 10.853, "positions_angstrom": {"B": [[4.4, 2.85, 1.36], [9.02, 1.3, 0.52], [6.24, 1.37, 7.69]], "Ca": [[3.9, 3.68, 4.17], [9.38, 1.91, 8.51], [1.27, 9.03, 10.78], [1.35, 5.15, 9.13], [3.83, 10.55, 6.62], [9.47, 7.07, 5.9], [7.55, 9.4, 7.36], [7.11, 2.63, 2.05], [8.93, 5.1, 3.5], [1.79, 0.74, 3.79]], "N": [[10.34, 0.98, 3.75], [5.36, 3.36, 0.37], [2.32, 7.9, 3.03], [1.39, 4.0, 7.05], [10.52, 4.95, 5.2], [0.7, 4.92, 2.59], [7.11, 8.77, 5.07], [2.14, 6.59, 7.54], [10.2, 0.48, 0.89], [8.59, 9.93, 2.85], [6.32, 10.8, 3.16], [9.92, 5.54, 10.51], [8.45, 6.79, 8.25], [3.78, 10.13, 2.12], [1.31, 10.04, 8.64], [3.86, 4.16, 6.5], [2.8, 8.61, 5.77], [5.47, 6.18, 0.95], [2.77, 1.5, 7.82], [9.04, 2.63, 0.14], [3.52, 3.97, 1.76], [7.5, 4.4, 9.57], [6.22, 2.46, 6.68], [7.96, 4.75, 1.45], [7.29, 6.78, 3.05], [7.61, 0.64, 0.68], [3.54, 5.68, 10.2], [0.06, 8.46, 6.86], [6.71, 1.68, 9.08], [10.73, 7.17, 3.92], [7.95, 0.72, 5.28], [7.9, 7.32, 0.12], [4.41, 1.55, 1.88], [4.67, 7.82, 3.64], [9.35, 4.17, 7.63], [1.39, 2.18, 1.8], [2.35, 0.46, 10.76], [0.42, 7.35, 1.15], [2.43, 5.86, 4.82]], "O": [[2.38, 2.39, 5.17], [10.21, 8.33, 9.55], [4.04, 0.46, 4.56], [7.16, 9.76, 9.6], [5.43, 7.92, 9.7], [1.27, 4.52, 0.34], [5.08, 3.71, 8.7], [5.0, 0.13, 10.49], [9.42, 10.48, 8.06], [3.56, 8.12, 0.64], [5.93, 0.11, 7.39], [6.64, 5.09, 7.03], [0.5, 9.66, 2.55], [6.35, 9.12, 1.11], [5.94, 2.73, 4.01], [0.63, 1.76, 9.68], [10.3, 2.23, 6.19], [8.38, 2.98, 4.56]], "Si": [[0.65, 7.99, 2.69], [3.81, 0.33, 0.75], [10.07, 10.71, 2.54], [8.7, 4.28, 10.83], [6.75, 8.44, 10.51], [0.74, 5.72, 4.16], [0.86, 1.35, 0.47], [2.49, 5.31, 6.5], [7.55, 10.23, 4.28], [10.56, 3.91, 6.49], [3.08, 7.53, 4.5], [5.44, 3.97, 7.16], [7.15, 6.25, 1.41], [0.26, 5.72, 1.0], [8.03, 5.14, 8.06], [1.73, 3.78, 1.73], [4.69, 0.35, 3.13], [7.26, 10.27, 1.84], [2.57, 2.76, 6.73], [1.65, 8.01, 6.82], [9.43, 1.65, 4.91], [6.96, 2.21, 5.15], [1.86, 0.74, 9.02], [10.63, 9.41, 8.22], [6.58, 0.37, 10.15], [4.44, 7.01, 10.64], [9.17, 7.02, 9.79], [3.71, 8.44, 2.26], [6.24, 3.28, 9.72], [6.35, 7.78, 3.93], [4.42, 4.87, 0.54]]}}, "density": {"method": "The volume that VASP's r²SCAN+rVV10 gave after the learned potential's quench.", "known_error": "It was 4% from the measured density (root mean square) in 45 oxide glasses and dense films.", "g_per_cm3": 2.78}, "thermal_conductivity": {"method": "Calculated by the harmonic theory of Allen and Feldman, in r²SCAN+rVV10 without spin, by our plane-wave PAW DFT code. That relaxed the cell's atoms again at its volume, to 0.003 eV/Å, and found its force constants by perturbation theory, at 500 eV and Γ. They were interpolated to 4×4×4 wavevectors, with the long-ranged forces of the Born charges. A mode's diffusivity sums its couplings to the others by the heat flux, and we gave that sum's delta function a Gaussian's standard deviation of 1.6 meV, which is four spacings of the lower half of the modes. The modes have Bose–Einstein statistics, and the structure is frozen at every temperature. Anharmonicity, the long free paths of sound waves, any electrons' heat and a film's interfaces are left out.", "known_error": "It usually reads low, and it failed its check on films. For about 55 bulk oxide glasses at room temperature, it gave a median 0.8 of the measured value, and 0.65 to 1.1 for eight in ten. About a quarter of those were measured as diffusivities, which we multiplied by our own heat capacities. For 19 oxide and nitride films the median was 0.8 too, but that range was 0.5 to 1.6, and it predicted the changes between one laboratory's films no better than assuming none. In–Zn and In–Ga–Zn oxides read 0.45 to 0.75, and no oxide of Hf or Zr could be checked. Other temperatures are nearly unchecked, and the cold values can be much lower still, as Si₃N₄'s was at 100 K.", "at_300_k_w_per_m_k": 0.985, "along_x_y_and_z_at_300_k_w_per_m_k": [0.984, 1.02, 0.953], "by_temperature_w_per_m_k": {"100 K": 0.428, "150 K": 0.64, "200 K": 0.792, "250 K": 0.903, "300 K": 0.985, "400 K": 1.1, "500 K": 1.16, "600 K": 1.21}}, "dielectric_response": {"method": "Perturbation theory in r²SCAN+rVV10 by our DFT code, on a shifted 2×2×2 mesh, with the ions' part from the harmonic modes at Γ. One soft mode can dominate that part in a cell.", "known_error": "These weren't themselves checked against measurements. In 356 oxide cells both constants were a median 2% above those of a method in VASP, whose static constant erred by about 25% against measured oxides. That one was 1.6 to 1.8 times too high for five of nine films with much La or Zr, and only 0.4 to 0.6 of the four highest measured constants, those of Nb₂O₅, SrTa₂O₆, LaLuO₃ and a bismuth borate.", "electronic_dielectric_constant": 3.5, "static_dielectric_constant": 9.16, "mean_born_charges_e": {"B": 2.01, "Ca": 2.43, "N": -2.31, "O": -1.97, "Si": 3.08}}, "run_times": ["r²SCAN+rVV10 relaxation, perturbation theory with a field and Allen–Feldman sums in our DFT code (101 atoms): 403 s on 16 vCPUs (AMD EPYC)."]}